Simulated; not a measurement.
{"formula": "Sc4RuInGa2", "space_group": "R-3m", "property": "orbital make-up of the electronic states", "method": {"name": "r²SCAN, with Löwdin's projections of the states", "program": "our DFT code", "known_error": "In our tests on 61 crystals, our DFT code and VASP agreed within 0.05 eV on a centre and 1 point on a share nine times in ten, but another choice of orbitals often changes a share by 10 to 60% of itself, and typically moves a centre by 0.1 eV, or by 0.3 for an early metal's d and 0.7 for a metal's p."}, "notes": ["Our DFT code projects the states on free atoms' orbitals, made orthogonal by Löwdin's method, and our own script averages over energy, so counts and shares are approximate.", "A shell's centre is the mean energy of the middle 80% of its filled states, over all its element's atoms, and its marks are the means around their 10% and 90% points. Its count includes its share of the bonds, so a formally empty shell has one too.", "Energies are from the Fermi level, and states are counted down to −12 eV, or −17 for Sc 3d, In 5s, In 5p, Ga 4s and Ga 4p. A shell may have gaps between its marks, so its centre is a mean and needn't be a level. Weight in a distant band can pull a mark far out, and the centre too.", "Densities of states are of both spins, and are converged to about 5%, except beside narrow peaks and in dips. Those at the Fermi level are averaged over about 0.1 eV, so beside a steep edge they take in its tail.", "The rest of the states lies in shells that aren't named, such as most elements' outer s, or in no orbital, as between the atoms. Most metals' empty p shells aren't projected on, so their neighbours' counts and shares take in part of that weight.", "The d shell of Sc is wide enough to take in part of the neighbours' states, so its weight in the filled states and at the Fermi level can be too high.", "These states are calculated without spin–orbit coupling, which would split In 5p."], "structure": {"cell": {"a": 4.752, "c": 23.169}, "sites": [["Sc", "6c", 0, 0, 0.1174], ["Sc", "6c", 0, 0, 0.3702], ["Ru", "3a", 0, 0, 0], ["In", "3b", 0, 0, 0.5], ["Ga", "6c", 0, 0, 0.2499]], "relaxed_in": "r²SCAN", "starting_structure": "a calculated one from the Alexandria database"}, "values": {"filled_shells": {"Sc 3d": {"electrons_per_atom": 1.9, "centre_eV": -2.05, "lower_mark_eV": -5.1, "upper_mark_eV": -0.4}, "Ru 4d": {"electrons_per_atom": 7.4, "centre_eV": -2.34, "lower_mark_eV": -3.2, "upper_mark_eV": -1.5}, "In 5s": {"electrons_per_atom": 1.2, "centre_eV": -6.25, "lower_mark_eV": -8.5, "upper_mark_eV": -3.1}, "In 5p": {"electrons_per_atom": 2.4, "centre_eV": -2.86, "lower_mark_eV": -7.0, "upper_mark_eV": -0.8}, "Ga 4s": {"electrons_per_atom": 1.2, "centre_eV": -6.88, "lower_mark_eV": -8.2, "upper_mark_eV": -3.6}, "Ga 4p": {"electrons_per_atom": 2.5, "centre_eV": -2.68, "lower_mark_eV": -5.2, "upper_mark_eV": -1.0}}, "states_at_the_fermi_level_per_eV_per_atom": 0.4, "mean_states_per_eV_per_atom_in_ranges_from_the_fermi_level": {"−1.5 to 0 eV": 0.45, "−0.3 to 0 eV": 0.36, "0 to 0.3 eV": 0.41, "0 to 1.5 eV": 1.04}, "shares_at_the_fermi_level_percent": {"Sc 3d": 53, "Ru 4d": 19, "Ga 4p": 8, "In 5p": 8, "Ga 4s": 4, "In 5s": 1, "the rest": 7}, "states_at_the_fermi_level_per_eV_per_atom_of_its_element": {"Sc 3d": 0.42, "Ru 4d": 0.61, "In 5s": 0.018, "In 5p": 0.26, "Ga 4s": 0.064, "Ga 4p": 0.13}}, "ground_state": {"method": "r²SCAN", "program": "our DFT code", "energy_above_hull_meV_per_atom": 57, "magnetic_order": "none"}, "notes_on_the_results": {"notes": ["Within 1.5 eV of the Fermi level the density of states, per eV and atom and averaged over about 0.1 eV, is highest (1.74) at +1.05 eV. Within 1.5 eV of the Fermi level it is lowest (0.34) at −0.30 eV."]}, "run_times": {"this_property": ["Our DFT code, r²SCAN single point with density of states (8 atoms, 9×9×9 k-mesh, 16×16×16 k-mesh for the density of states): 24 s on 16 vCPUs (AMD EPYC)."]}}